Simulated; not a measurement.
{"formula": "LaRh2O6", "space_group": "P-31m", "property": "lattice thermal conductivity", "of": {"temperature_K": 300}, "method": {"name": "the phonons' Boltzmann equation with three-phonon, four-phonon and isotope scattering but none by spins, and wave-like tunnelling between branches, on forces from r²SCAN", "program": "The DFT code, phono3py 4.13 and FourPhonon 1.3, with our own scripts for the force constants", "known_error": "In our test of r²SCAN near 300 K on 44 crystals that are bonded in three dimensions, it lay typically 13% above single crystals' measured values and 50% above polycrystals', and one in ten was off by a factor of 2. None of those was a metal or a magnet, or held hydrogen."}, "notes": ["The crystal is taken as perfectly ordered, and any mixing of its elements on one kind of site, as in a solid solution, would usually lower the conductivity, and greatly if their masses differ widely.", "The conductivity is a mean over directions, for the perfect lattice as it is at 0 K, whether or not that survives to this temperature.", "The force constants were fitted to the forces in 52 randomly displaced supercells, without the long-range forces of Born charges, for which the crystal's gap in r²SCAN is too narrow.", "The forces are those of the antiferromagnetic state that was calculated, at 0 K. Heat that the spins carry is left out, and so is their scattering of phonons. That scattering would lower the lattice's part, above all where the spins are disordered. In our test at 300 K, MnF₂, MnO and MnTe, and NiO and Fe₂O₃ with a U, came out at 0.7 to 1.4 times their measured conductivities, but Cr₂O₃ at 3.4 times.", "The strongest bonds set the cubic forces' share, which says little of a loosely held atom.", "The carriers' medians are weighted by the heat that each mode carries, and that of the free path needn't be the product of the other two. These medians follow whichever modes still carry the heat, so more scattering can raise them.", "Branches are counted from the lowest at each wavevector.", "The phonons' mesh has 1,331 wavevectors, and a listed mode's share of the heat is that of all its equivalent wavevectors together. The modes nearest Γ also stand for the longer waves that the mesh misses, so their shares, and those of the lowest frequencies, depend on the mesh.", "Tunnelling between branches is in the conductivity, and is left out of the shares of the heat and of the medians.", "The heat capacity and the diffusivity too are the vibrations' alone.", "Wavevectors q are in the reciprocal axes of the conventional cell.", "The remaining notes are on the crystal's structure and ground state.", "r²SCAN can choose the wrong magnetic order, or give one to a crystal that really has none."], "caution": "The crystal's structure or ground state is in some doubt; see the notes after the results.", "structure": {"cell": {"a": 5.188, "c": 5.146}, "sites": [["La", "1a", 0, 0, 0], ["Rh", "2d", "1/3", "2/3", 0.5], ["O", "6k", 0.3691, 0, 0.2916]], "relaxed_in": "r²SCAN", "starting_structure": "a calculated one from the Alexandria database"}, "values": {"conductivity_W_per_m_K": 5.9, "conductivity_by_axis_W_per_m_K": {"a": 6.6, "b": 6.6, "c": 4.4}, "isotopically_pure_conductivity_W_per_m_K": 5.9, "conductivity_in_100_nm_grains_W_per_m_K": 4.9, "conductivity_by_axis_within_one_100_nm_grain_W_per_m_K": {"a": 5.6, "b": 5.6, "c": 3.5}, "frequency_below_which_heat_is_carried_in_100_nm_grains_cm-1": {"50%": 85, "90%": 288}, "percent_of_heat_by_the_lowest_three_branches_in_100_nm_grains": 54, "lattice_thermal_diffusivity_mm2_per_s": 2.4, "isochoric_heat_capacity_MJ_per_m3_K": 2.42, "heat_carriers": {"median_free_path_nm": 12, "median_speed_km_per_s": 2.6, "median_lifetime_ps": 5.7, "percent_of_heat_capacity_that_carries_half_the_heat": 5.2}, "frequency_below_which_heat_is_carried_cm-1": {"50%": 76, "90%": 278}, "percent_of_heat_by_frequency_cm-1": {"0 to 50": 23, "50 to 100": 38, "100 to 150": 12, "150 to 200": 10, "200 to 250": 4, "250 to 300": 6, "300 to 350": 3, "over 350": 4}, "percent_of_heat_by_branch": {"1": 21, "2": 23, "3": 16, "4": 3, "5": 2, "6": 10, "7 to 27": 25}, "modes_that_carry_the_most_heat": [{"branch": 3, "at": "q = (1/11, 0, 0)", "equivalent_wavevectors": 6, "frequency_cm-1": 42, "speed_km_per_s": 5.9, "lifetime_ps": 20, "percent_of_heat": 3.5}, {"branch": 3, "at": "q = (1/11, 0, 1/11)", "equivalent_wavevectors": 12, "frequency_cm-1": 51, "speed_km_per_s": 5.4, "lifetime_ps": 9.1, "percent_of_heat": 2.2}, {"branch": 2, "at": "q = (1/11, 0, 1/11)", "equivalent_wavevectors": 12, "frequency_cm-1": 25, "speed_km_per_s": 3.1, "lifetime_ps": 27, "percent_of_heat": 2.2}, {"branch": 1, "at": "q = (1/11, 0, 1/11)", "equivalent_wavevectors": 12, "frequency_cm-1": 22, "speed_km_per_s": 2.8, "lifetime_ps": 28, "percent_of_heat": 1.8}, {"branch": 3, "at": "q = (0, 0, 1/11)", "equivalent_wavevectors": 2, "frequency_cm-1": 30, "speed_km_per_s": 4.9, "lifetime_ps": 35, "percent_of_heat": 1.3}, {"branch": 3, "at": "q = (1/11, 0, 2/11)", "equivalent_wavevectors": 12, "frequency_cm-1": 69, "speed_km_per_s": 4.4, "lifetime_ps": 9.4, "percent_of_heat": 1.2}, {"branch": 1, "at": "q = (1/11, 1/11, 0)", "equivalent_wavevectors": 6, "frequency_cm-1": 32, "speed_km_per_s": 2.9, "lifetime_ps": 36, "percent_of_heat": 1.1}, {"branch": 1, "at": "q = (1/11, 0, 0)", "equivalent_wavevectors": 6, "frequency_cm-1": 16, "speed_km_per_s": 2.1, "lifetime_ps": 42, "percent_of_heat": 1.0}], "heat_capacity_weighted_anharmonic_linewidth_percent_of_frequency": 1.4, "cubic_forces_at_classical_thermal_displacements_percent_of_harmonic": 16, "four_phonon_percent_of_heat_carrying_phonons_scattering": 7, "tunnelling_percent_of_conductivity": 4}, "ground_state": {"method": "r²SCAN", "program": "dft", "energy_above_hull_meV_per_atom": 62, "magnetic_order": "antiferromagnetic"}, "notes_on_the_results": {"notes": ["The conductivity would be 8% higher without four-phonon scattering, and unchanged in the relaxation-time approximation.", "Our own correction for the longest sound waves, which phono3py's mesh samples poorly, gives 6% of the conductivity.", "The grains' walls are taken to scatter every phonon. The conductivity in grains includes 0.23 W/(m K) of tunnelling, which was calculated again with the walls' scattering added to the modes' widths. The values by axis within one grain include tunnelling.", "Tunnelling isn't calculated again for the mean values without four-phonon scattering and with one isotope of each element, but is held at 0.23 W/(m K).", "By the fitted force constants, the lowest optical mode at Γ is 87 cm⁻¹, moving the atoms mostly along c, with 55% of its kinetic energy on La and 37% on O; and the lowest mode of the waves that double the cell, at L, is 36 cm⁻¹, moving the atoms mostly perpendicular to c, with 50% of its kinetic energy on La, 31% on Rh and 18% on O. Under 40 cm⁻¹ the fit can be off by tens of cm⁻¹, and can hide a weak instability. A mode can be low because its atoms are heavy, so these shares needn't show which atom is held most loosely. But a separate calculation by frozen waves gave 69 cm⁻¹ for the lowest optical mode at Γ. So at least one of the two calculations is off there, and the conductivity may be too.", "A separate calculation of its harmonic spectrum, by frozen waves, found no imaginary mode at its own wavevectors.", "The remaining notes are on the crystal's structure and ground state.", "Without a U, the gap in r²SCAN of a compound with moments on an open d shell can be several times too narrow.", "The ground state leaves out spin–orbit coupling, which is strong on Rh, and can change or remove the moments, and with them the order and any gap."]}, "run_times": {"this_property": ["Drawing of randomly displaced supercells: 1 s on 4 vCPUs (AMD EPYC).", "r²SCAN single point, 56 runs (spin-polarised): from 37 s (54 atoms, 3×3×3 k-mesh) to 2.5 min (90 atoms, 36 k-points) on 16 vCPUs (AMD EPYC), summing to 78 min.", "phono3py and FourPhonon, phonon Boltzmann transport with three-phonon scattering and randomly sampled four-phonon processes, after a fit of force constants to given forces (9 atoms, 1,331 three-phonon q-points): 4.2 min on 16 vCPUs (Intel Xeon).", "Together these used 22 vCPU-hours."]}}